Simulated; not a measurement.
{"formula": "GeNb(PO4)3", "space_group": "R3c", "property": "Raman spectrum", "method": {"name": "harmonic modes at Γ, from force constants, Born charges and Raman tensors by perturbation theory in r²SCAN, with Placzek's formula for a powder's areas at 532 nm and 300 K, off resonance", "program": "The DFT code, with our own scripts for the modes, their symmetries and their areas", "known_error": "In our tests on 40 insulators, half of 110 measured Raman lines were met within 1.4%, and nine in ten within 7%; none of those crystals had an imaginary mode at Γ."}, "notes": ["Strongest means of largest area. Widths aren't calculated, and a narrow line may stand taller.", "A mode whose frequency is imaginary or zero has no Raman strength.", "Only a few kinds of bond are examined in naming a mode's motion, so it may also stretch others.", "Polar modes are given at their transverse frequencies, with only the Raman area that is scattered within about 15 cm⁻¹ of those. Their longitudinal and oblique waves scatter at other frequencies, and are left out of the lines, the total and the shares.", "Stability away from Γ wasn't calculated.", "The remaining notes are on the crystal's structure and ground state.", "In a wide-gap oxide of Ti, V, Nb, Ta, Mo or W, the gap in r²SCAN is typically 0 to 15% below the measured edge of absorption, by our tests."], "caution": "Some of these results are doubtful; see the notes after them.", "structure": {"cell": {"a": 8.474, "c": 21.699}, "sites": [["Ge", "6a", 0, 0, -0.0007], ["Nb", "6a", 0, 0, 0.2169], ["P", "18b", 0.0231, 0.2924, 0.104], ["O", "18b", 0.0166, 0.2045, 0.7625], ["O", "18b", 0.0523, 0.2049, 0.0472], ["O", "18b", 0.1606, 0.4732, 0.828], ["O", "18b", 0.193, 0.4747, 0.1131]], "relaxed_in": "r²SCAN", "starting_structure": "a calculated one from the Materials Project"}, "values": {"lines_allowed_by_symmetry": 49, "strongest_line_cm-1": null, "strongest_line_percent_of_area": null, "strongest_line_efficiency_1e-9_per_cm_per_sr": null, "total_efficiency_1e-9_per_cm_per_sr": null, "lines": [{"frequency_cm-1": 1, "symmetry": "E", "area_percent_of_strongest": null, "kinetic_energy_and_motion": "O 90%; turns PO₄ groups"}, {"frequency_cm-1": 115, "symmetry": "E", "area_percent_of_strongest": null, "kinetic_energy_and_motion": "O 86%; turns PO₄ groups"}, {"frequency_cm-1": 119, "symmetry": "A1", "area_percent_of_strongest": null, "kinetic_energy_and_motion": "O 77%; turns PO₄ groups"}, {"frequency_cm-1": 129, "symmetry": "E", "area_percent_of_strongest": null, "kinetic_energy_and_motion": "O 86%; turns PO₄ groups"}, {"frequency_cm-1": 154, "symmetry": "A1", "area_percent_of_strongest": null, "kinetic_energy_and_motion": "O 62%, P 18%; shifts PO₄ groups"}, {"frequency_cm-1": 164, "symmetry": "E", "area_percent_of_strongest": null, "kinetic_energy_and_motion": "O 47%, Nb 18%, P 18%"}, {"frequency_cm-1": 178, "symmetry": "A1", "area_percent_of_strongest": null, "kinetic_energy_and_motion": "O 78%; turns PO₄ groups"}, {"frequency_cm-1": 180, "symmetry": "E", "area_percent_of_strongest": null, "kinetic_energy_and_motion": "Nb 44%, O 34%, P 20%"}, {"frequency_cm-1": 195, "symmetry": "E", "area_percent_of_strongest": null, "kinetic_energy_and_motion": "O 52%, Ge 26%, P 16%"}, {"frequency_cm-1": 207, "symmetry": "A1", "area_percent_of_strongest": null, "kinetic_energy_and_motion": "O 70%, P 15%"}, {"frequency_cm-1": 218, "symmetry": "E", "area_percent_of_strongest": null, "kinetic_energy_and_motion": "O 76%; turns PO₄ groups"}, {"frequency_cm-1": 247, "symmetry": "E", "area_percent_of_strongest": null, "kinetic_energy_and_motion": "O 77%"}, {"frequency_cm-1": 271, "symmetry": "E", "area_percent_of_strongest": null, "kinetic_energy_and_motion": "O 66%, Ge 26%"}, {"frequency_cm-1": 275, "symmetry": "A1", "area_percent_of_strongest": null, "kinetic_energy_and_motion": "O 64%, Nb 19%"}, {"frequency_cm-1": 280, "symmetry": "E", "area_percent_of_strongest": null, "kinetic_energy_and_motion": "O 78%; turns PO₄ groups"}, {"frequency_cm-1": 299, "symmetry": "E", "area_percent_of_strongest": null, "kinetic_energy_and_motion": "O 81%"}, {"frequency_cm-1": 317, "symmetry": "E", "area_percent_of_strongest": null, "kinetic_energy_and_motion": "O 74%"}, {"frequency_cm-1": 321, "symmetry": "E", "area_percent_of_strongest": null, "kinetic_energy_and_motion": "O 63%, Nb 32%"}, {"frequency_cm-1": 324, "symmetry": "A1", "area_percent_of_strongest": null, "kinetic_energy_and_motion": "O 85%"}, {"frequency_cm-1": 341, "symmetry": "E", "area_percent_of_strongest": null, "kinetic_energy_and_motion": "O 78%"}, {"frequency_cm-1": 366, "symmetry": "A1", "area_percent_of_strongest": null, "kinetic_energy_and_motion": "O 82%, Ge 17%"}, {"frequency_cm-1": 371, "symmetry": "E", "area_percent_of_strongest": null, "kinetic_energy_and_motion": "O 95%; bends PO₄ groups"}, {"frequency_cm-1": 394, "symmetry": "E", "area_percent_of_strongest": null, "kinetic_energy_and_motion": "O 77%, Ge 16%"}, {"frequency_cm-1": 416, "symmetry": "E", "area_percent_of_strongest": null, "kinetic_energy_and_motion": "O 93%; bends PO₄ groups"}, {"frequency_cm-1": 425, "symmetry": "E", "area_percent_of_strongest": null, "kinetic_energy_and_motion": "O 93%; bends PO₄ groups"}, {"frequency_cm-1": 426, "symmetry": "A1", "area_percent_of_strongest": null, "kinetic_energy_and_motion": "O 94%; bends PO₄ groups"}, {"frequency_cm-1": 450, "symmetry": "A1", "area_percent_of_strongest": null, "kinetic_energy_and_motion": "O 93%; bends PO₄ groups"}, {"frequency_cm-1": 450, "symmetry": "E", "area_percent_of_strongest": null, "kinetic_energy_and_motion": "O 95%; bends PO₄ groups"}, {"frequency_cm-1": 527, "symmetry": "E", "area_percent_of_strongest": null, "kinetic_energy_and_motion": "O 61%, P 37%; bends PO₄ groups"}, {"frequency_cm-1": 557, "symmetry": "E", "area_percent_of_strongest": null, "kinetic_energy_and_motion": "P 53%, O 45%; bends PO₄ groups"}, {"frequency_cm-1": 558, "symmetry": "A1", "area_percent_of_strongest": null, "kinetic_energy_and_motion": "O 45%, P 44%; bends PO₄ groups"}, {"frequency_cm-1": 568, "symmetry": "E", "area_percent_of_strongest": null, "kinetic_energy_and_motion": "O 55%, P 38%; bends PO₄ groups"}, {"frequency_cm-1": 599, "symmetry": "A1", "area_percent_of_strongest": null, "kinetic_energy_and_motion": "O 52%, P 35%; bends PO₄ groups"}, {"frequency_cm-1": 603, "symmetry": "E", "area_percent_of_strongest": null, "kinetic_energy_and_motion": "O 47%, P 38%; bends PO₄ groups"}, {"frequency_cm-1": 629, "symmetry": "A1", "area_percent_of_strongest": null, "kinetic_energy_and_motion": "O 58%, P 42%; bends PO₄ groups"}, {"frequency_cm-1": 636, "symmetry": "E", "area_percent_of_strongest": null, "kinetic_energy_and_motion": "O 59%, P 38%; bends PO₄ groups"}, {"frequency_cm-1": 668, "symmetry": "E", "area_percent_of_strongest": null, "kinetic_energy_and_motion": "O 60%, P 32%; bends PO₄ groups"}, {"frequency_cm-1": 927, "symmetry": "E", "area_percent_of_strongest": null, "kinetic_energy_and_motion": "O 67%, P 33%; stretches P–O antisymmetrically"}, {"frequency_cm-1": 937, "symmetry": "A1", "area_percent_of_strongest": null, "kinetic_energy_and_motion": "O 65%, P 35%; stretches P–O antisymmetrically"}, {"frequency_cm-1": 941, "symmetry": "E", "area_percent_of_strongest": null, "kinetic_energy_and_motion": "O 72%, P 28%; stretches P–O antisymmetrically"}, {"frequency_cm-1": 1038, "symmetry": "E", "area_percent_of_strongest": null, "kinetic_energy_and_motion": "O 70%, P 30%; stretches P–O antisymmetrically"}, {"frequency_cm-1": 1054, "symmetry": "E", "area_percent_of_strongest": null, "kinetic_energy_and_motion": "O 63%, P 37%; stretches P–O antisymmetrically"}, {"frequency_cm-1": 1072, "symmetry": "E", "area_percent_of_strongest": null, "kinetic_energy_and_motion": "O 77%, P 22%; stretches P–O"}, {"frequency_cm-1": 1089, "symmetry": "E", "area_percent_of_strongest": null, "kinetic_energy_and_motion": "O 90%; stretches P–O"}, {"frequency_cm-1": 1105, "symmetry": "A1", "area_percent_of_strongest": null, "kinetic_energy_and_motion": "O 78%, P 21%; stretches P–O"}, {"frequency_cm-1": 1125, "symmetry": "E", "area_percent_of_strongest": null, "kinetic_energy_and_motion": "O 83%, P 17%; stretches P–O"}, {"frequency_cm-1": 1137, "symmetry": "E", "area_percent_of_strongest": null, "kinetic_energy_and_motion": "O 67%, P 33%; stretches P–O antisymmetrically"}, {"frequency_cm-1": 1153, "symmetry": "A1", "area_percent_of_strongest": null, "kinetic_energy_and_motion": "O 84%, P 16%; stretches P–O"}, {"frequency_cm-1": 1259, "symmetry": "A1", "area_percent_of_strongest": null, "kinetic_energy_and_motion": "O 71%, P 29%; stretches P–O antisymmetrically"}], "optical_modes_by_where_symmetry_allows_them": {"Raman and infrared": "16A1 + 33E", "neither Raman nor infrared": "17A2"}, "mean_electronic_permittivity": 3.11}, "ground_state": {"method": "r²SCAN", "program": "dft", "energy_above_hull_meV_per_atom": 1, "magnetic_order": "none"}, "notes_on_the_results": {"notes": ["By the unsettled areas, the line of largest area above 50 cm⁻¹, at 1259 cm⁻¹ and of symmetry A1, has an efficiency of 70.5 × 10⁻⁹ per cm and steradian, and 15% of the area of all the transverse lines above 50 cm⁻¹. Together, they have 485 × 10⁻⁹ per cm and steradian.", "The line at 426 cm⁻¹ is 76% as strong as the strongest, so the calculation's error could make them change places.", "No strongest line or area counts as a value, since the structure is unstable as calculated.", "In the vibration at 1259 cm⁻¹, with the largest move of an atom taken as 0.1 Å, the first-order changes of length include −0.11 to +0.15 Å for P–O (1.51 to 1.55 Å long, and changing most at 1.51), −0.09 to −0.05 Å for Ge–O (1.85 to 1.88 Å long, and changing most at 1.85) and +0.05 to +0.06 Å for Nb–O (1.94 to 1.97 Å long, and changing most at 1.97).", "For the three strongest lines by the unsettled areas, the sites with at least 15% of the kinetic energy are: O4 (36%) and P (29%) in the A1 line at 1259 cm⁻¹; O4 (36%), O3 (21%), O1 (20%) and O2 (16%) in the A1 line at 426 cm⁻¹; O4 (38%) and P (18%) in the A1 line at 154 cm⁻¹. An element's sites are numbered in the structure's order.", "An imaginary frequency means that in r²SCAN the crystal would distort along that vibration. Moving the atoms along the vibration at 41i cm⁻¹ would lower the space group to R3.", "The polar mode at 1 cm⁻¹ is so soft that a small error in the forces would move it far.", "An imaginary mode, A2 at 41i cm⁻¹, isn't Raman-active, and so isn't among the lines."]}, "run_times": {"this_property": ["r²SCAN DFPT Γ-point phonons, permittivity and Born charges with their ground state (34 atoms, 3×3×3 k-mesh, further k-points of its own for the field's response): 66 s on 16 vCPUs (AMD EPYC).", "r²SCAN DFPT Raman tensors and χ⁽²⁾ with their ground state (34 atoms, 2×2×2 k-mesh, further k-points of its own for the field's response): 1.8 min on 16 vCPUs (Intel Xeon).", "Together these used 46 vCPU-minutes."]}}